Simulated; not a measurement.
{"formula": "Mg2SiO4", "space_group": "Pnma", "property": "point defect", "of": {"defect": "P on Si's site"}, "method": {"name": "HSE06 supercell at one k-point, with the atoms held where r²SCAN left them after a search in PBEsol, and corrected for its size", "program": "VASP 6.6.1, with our DFT code for the band gap and the permittivities, and pydefect 0.10.1 for the correction", "known_error": "Twenty donors' levels were 0.13 eV from measured ones on average, but the eight deeper than 0.1 eV were 0.3 off and the worst 1.2."}, "notes": ["Charges from +1 to −1 were calculated, in a supercell of 112 atoms whose images lie 11.2 Å apart. There, at one mean-value k-point, away from Γ, VASP relaxed ten defect structures with PBEsol, and then, with r²SCAN, the best at each charge that the defect held. A relaxation stops, often at its first step in the second functional, once it is predicted to gain under 4 meV more in the first or 8 meV in the second, and that gain is counted. One that runs out of steps may have up to 50 meV left. The size correction (after Kumagai and Oba) uses a static permittivity of 6.7 to 7.2 by axis.", "Only the nearest neighbours are listed, so longer bonds may be left out.", "The remaining notes are on the crystal's structure and ground state.", "The gap in r²SCAN is typically 20 to 30% too narrow, by our tests."], "caution": "Some of these results are doubtful; see the notes after them.", "structure": {"cell": {"a": 10.184, "b": 5.974, "c": 4.752}, "sites": [["Mg", "4a", 0, 0, 0], ["Mg", "4c", 0.2232, 0.25, 0.4913], ["Si", "4c", 0.4062, 0.25, 0.9259], ["O", "4c", 0.0535, 0.25, 0.7221], ["O", "4c", 0.4085, 0.25, 0.2659], ["O", "8d", 0.163, 0.5326, 0.2764]], "relaxed_in": "r²SCAN", "starting_structure": "a measured one from the Crystallography Open Database"}, "values": {"host_band_gap_eV": 6.7, "stable_charges": null, "transition_levels": [{"charges": "+1/-1", "above_valence_band_eV": null, "below_conduction_band_eV": null}]}, "ground_state": {"method": "r²SCAN", "program": "our DFT code", "energy_above_hull_meV_per_atom": 0, "magnetic_order": "none"}, "notes_on_the_results": {"notes": ["VASP then ran HSE06 on three of the defect's structures and on the perfect cell, with the atoms held. Those are the states that were stable in r²SCAN or might become so, and the hybrid hasn't tested any other charge. The valence-band top is the perfect cell's highest level, moved by r²SCAN's step from its k-point to the true top, and the gap of 6.7 eV is HSE06's by our DFT code.", "As the Fermi level rises through the gap, the defect's charge seems to go from +1 to −1. (+1/−1) isn't settled: at a charge of 0, the study in r²SCAN, with self-interaction taken out, traps its electron, and the hybrid binds it less than that study does, and by under 0.6 eV if at all, on a structure from that study. Whatever that state's energy, the charges +1 and −1 cross 5.79 eV above the valence-band top and 0.91 eV below the conduction-band bottom, so the donor level is at least that deep. The charge of −1 may not be stable at all, since the state at a charge of 0 may lie lower.", "Counting from the valence-band top, the study from r²SCAN's energies, in the same gap, has (+1/0) at 5.24 eV; (0/−1) unsettled at 6.25 eV. That study's energy at a charge of 0 isn't plain r²SCAN's, whose self-interaction tends to spread a carrier. The trapped electron's energy is taken from its orbital, as calculated in the same structure without that carrier. Not all of that study's levels are settled.", "At a charge of +1, it has 4 O at 1.53 to 1.57 Å, where Si had 4 O at 1.62 to 1.66 Å. At a charge of −1, it has 3 O at 1.62 Å, where Si had 4 O at 1.62 to 1.66 Å (of which 1 O is now 3.10 Å away), and lies 0.9 Å off the site.", "With self-interaction taken out, the study in r²SCAN traps an electron 1.46 eV from the conduction-band bottom, at a charge of 0. Methods can differ by half an eV or more on such a carrier, even on one structure.", "These further numbers aren't settled. A state at a charge of 0 isn't counted, since a carrier is bound less than in r²SCAN with its self-interaction taken out. If it is counted, then by HSE06's own states, at +1, 0 and −1, the metastable (+1/0) lies 0.26 eV below the conduction-band bottom.", "HSE06 often makes so wide a gap too narrow, by a few tenths of an eV or, in the widest, by over 2 eV, so levels may lie further from one edge or both than is given, and one just inside the true gap may be missed.", "The remaining notes are on the crystal's structure and ground state.", "Only estimates put some other structures of this formula higher, so one may still be lower. They rest partly on a stored DFT result in ABINIT's r²SCAN, shifted by a fit to the scale of our DFT code's r²SCAN, and partly on structures that a learned potential relaxed, and DFT didn't."]}, "run_times": {"this_property": ["Our DFT code, r²SCAN single point (28 atoms, 36 k-points): 11 s on 4 vCPUs (AMD EPYC).", "Our DFT code, HSE06 single point (28 atoms, 16 k-points): 35 s on 16 vCPUs (AMD EPYC).", "Our DFT code, r²SCAN single point with band energies (28 atoms, 90 k-points, bands at 4 k-points): 19 s on 4 vCPUs (AMD EPYC).", "Our DFT code, r²SCAN DFPT Γ-point phonons, permittivity and Born charges with their ground state (28 atoms, 36 k-points, further k-points of its own for the field's response): 73 s on 16 vCPUs (Intel Xeon).", "pydefect, finite-size charge corrections, 14 runs: 2 to 3 s each on 4 vCPUs, summing to 32 s.", "Its runs, timed or not, include those on the perfect crystal, and the semilocal search for the defect's structures."]}}